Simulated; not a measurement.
{"formula": "BaCu2BiSb", "space_group": "P4/nmm", "property": "Mössbauer parameters", "of": {"nucleus": "121Sb"}, "method": {"name": "r²SCAN+rVV10", "program": "dft", "known_error": "In our tests its isomer shifts missed 16 measured ones by 0.5 mm/s on average, and its quadrupole couplings missed 83 measured ones of various elements, three of them Sb's, by 10% in the median."}, "notes": ["The parameters are for atoms at rest. Velocities are for the γ ray of 37.13 keV. The coupling is eQVzz, for the ground level's tabulated quadrupole moment Q of −543 mb (Stone, IAEA, INDC(NDS)-0833, 2021).", "The isomer shift is against InSb, from the density at the nucleus by a straight line that is fitted to the measured shifts of 16 sites. In our tests that line put InSb itself at +0.47 mm/s, and not at zero. How well it ranks similar crystals hasn't been tested.", "Spin–orbit coupling is left out, which can move the gradients at and beside Bi and Sb. In our tests it moved some heavy elements' by next to nothing, and Bi's in Bi₂Se₃ by over half."], "caution": "Some of these results are doubtful; see the notes after them.", "structure": {"origin_choice": 2, "cell": {"a": 4.726, "c": 10.831}, "sites": [["Ba", "2c", 0.25, 0.25, 0.2313], ["Cu", "2a", 0.75, 0.25, 0], ["Cu", "2c", 0.25, 0.25, 0.6391], ["Bi", "2b", 0.75, 0.25, 0.5], ["Sb", "2c", 0.25, 0.25, 0.8779]], "relaxed_in": "r²SCAN+rVV10", "starting_structure": "a calculated one from the Open Quantum Materials Database"}, "values": {"sites": {"Sb": {"isomer_shift_mm_per_s": 1.54, "quadrupole_coupling_mm_per_s": -0.69, "Vzz_1e21_V_per_m2": 1.57, "asymmetry": 0, "Vzz_axis": "along c (towards a neighbouring Cu)"}}}, "ground_state": {"method": "r²SCAN+rVV10", "program": "dft", "energy_above_hull_meV_per_atom": 23, "magnetic_order": "none"}, "notes_on_the_results": {"notes": ["At Sb, a coarser mesh of k-points changes the quadrupole coupling by 0.06 mm/s.", "By Löwdin's projections, Sb's valence shell holds 1.57 s and 3.99 p electrons, of which the p orbital along the axis of Vzz holds 1.33 electrons, and the two across it 1.33 each on average. These counts move charge from anions to cations, so they compare only between sites with like neighbours, and to about 0.03 electron. In our tests an imbalance of under 0.2 electron followed the gradient poorly. In a few test crystals an s electron was worth about −19 mm/s of shift, and a p electron +1."]}, "run_times": {"this_property": ["r²SCAN+rVV10 single point with electric field gradients, 2 runs (10 atoms): 22 s (768 k-points) and 26 s (1,620 k-points) on 16 vCPUs (AMD EPYC).", "r²SCAN+rVV10 single point (10 atoms, 384 k-points): 39 s on 4 vCPUs (AMD EPYC).", "Together these used 15 vCPU-minutes."]}}